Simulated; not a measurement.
{"formula": "FeCo2Ni", "space_group": "Cmme", "property": "magnetic ground state among collinear orders", "method": {"name": "r²SCAN", "program": "dft", "known_error": "On metals of V to Ni other than oxides and halides in our tests, it told rightly whether a magnet has a net moment or is an antiferromagnet in 82 of 96, made strong magnets' net moments 14% too large on average, and gave moments to 13 of 22 that have no magnetic order. Its competing phases and elements may have used any of our builds. Put on one zero, their energies agreed within 0.13 meV per atom in nine of ten, but about one magnetic run in fifty ended in another state."}, "notes": ["The moments are spins alone, and a site's is that within a sphere whose radius is about 0.4 of its atom's shortest bond.", "A label such as Co1 counts that element's sites, in the structure's order.", "Moments that are too large can reverse the polarisation's sign, as they do in iron.", "r²SCAN puts the magnetic metals Cr, Fe and Co too low in energy beside many of their compounds, so one that has been made can seem unstable, most of all where that element is among its competing phases.", "In our tests r²SCAN made most magnetic metals' net moments too large, a few by over half. A weak moment can be several times too large, and even a large one may not be real."], "caution": "Some of these results are doubtful; see the notes after them.", "structure": {"cell": {"a": 4.99, "b": 6.993, "c": 5.039}, "sites": [["Fe", "4g", 0, 0.25, 0.2581], ["Co", "4a", 0.25, 0, 0], ["Co", "4g", 0, 0.25, 0.7584], ["Ni", "4b", 0.25, 0, 0.5]], "relaxed_in": "r²SCAN", "starting_structure": "a calculated one from the Alexandria database"}, "values": {"magnetic_order": "ferromagnetic", "kind_of_order_is_decided_in_this_method": true, "net_moment_μB_per_formula_unit": 7.19, "magnetisation_T": 1.91, "site_moments_μB": {"Fe": 2.97, "Co1": 1.9, "Co2": 1.97, "Ni": 0.77}, "spin_polarisation_at_fermi_level_percent": -52, "list_of_orders": [{"order": "parallel spins", "energy_meV_per_magnetic_atom": 0}, {"order": "spins opposed in none of the Co1–Co2 pairs at 2.47 Å, none of the Co1–Co1 pairs at 2.50 Å and half of the Co2–Fe pairs at 2.52 Å", "energy_meV_per_magnetic_atom": 102}, {"order": "spins opposed in 1/4 of the Co1–Co2 pairs at 2.47 Å, half of the Co1–Co1 pairs at 2.50 Å and none of the Co2–Fe pairs at 2.52 Å", "energy_meV_per_magnetic_atom": 164}, {"order": "Co opposed to Fe (spins opposed in none of the Co1–Co2 pairs at 2.47 Å, none of the Co1–Co1 pairs at 2.50 Å and all of the Co2–Fe pairs at 2.52 Å) (1.4 to 1.7 μB on Co)", "energy_meV_per_magnetic_atom": 247}, {"order": "spins opposed in all of the Co1–Co2 pairs at 2.47 Å, none of the Co1–Co1 pairs at 2.50 Å and half of the Co2–Fe pairs at 2.52 Å (1.5 μB on Co)", "energy_meV_per_magnetic_atom": 281}]}, "ground_state": {"method": "r²SCAN", "program": "dft", "energy_above_hull_meV_per_atom": 84}, "notes_on_the_results": {"notes": ["By their coarse meshes of k-points, the list's energies can be several meV off.", "The polarisation is averaged over about 0.1 eV, and is negative since it favours the minority spin.", "Another structure of this formula, one from Alexandria in space group P4/mmm, lies 18 meV per atom below the crystal.", "This is the lowest state found from 35 collinear starts. The list's distances and energies, per Fe or Co or Ni atom, are from rougher runs with fewer k-points, on the structure relaxed from parallel spins. One opposed order ends in a cell of another shape, which differs from this one by a strain of up to 9%, and lies 94 meV per Fe or Co or Ni atom above this state. That isn't a coupling of the spins. The list leaves out further states, from +169 up."]}}